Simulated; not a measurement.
{"formula": "Ba8SbP4", "space_group": "C2/m", "property": "Bader charges", "method": {"name": "r²SCAN+rVV10, with Bader's analysis of the density", "program": "our DFT code", "known_error": "In our tests on over 100 crystals, our DFT code's and VASP's mean charges of an element differed by 0.01 e in the median, and by about 0.3 e at most, in perchlorates, where our DFT code's match a calculation with all the electrons."}, "notes": ["Sites are numbered by element in the order of the structure's list, and are given only where an element's atoms differ by 0.05 e or more.", "A Bader charge is not an oxidation state: in a salt it's usually smaller, and in an alloy it also counts how the atoms share the space.", "Our own script averages the atoms' charges, and gives any maximum of the density on a bond between two like atoms of a non-metal or metalloid to those atoms.", "Electrons between the atoms, as in an electride, count as an atom's unless the density has a maximum there.", "The values leave out spin–orbit coupling."], "caution": "The crystal's structure or ground state is in some doubt; see the notes after the results.", "structure": {"cell": {"a": 16.268, "b": 9.307, "c": 11.24, "beta": 133.54}, "sites": [["Ba", "4i", 0.0037, 0, 0.3154], ["Ba", "4i", 0.4739, 0, 0.2814], ["Ba", "8j", 0.2318, 0.2281, 0.2929], ["Sb", "2a", 0, 0, 0], ["P", "4h", 0, 0.2604, 0.5], ["P", "4i", 0.277, 0, 0.5512]], "relaxed_in": "r²SCAN+rVV10", "starting_structure": "a calculated one from the Alexandria database"}, "values": {"mean_charges_e": {"Ba": 1.21, "Sb": -2.04, "P": -1.92}, "charges_of_unlike_sites_e": {"Ba1": 1.27, "Ba2": 1.07, "Ba3": 1.26, "P1": -1.95, "P2": -1.89}, "mean_basin_volumes_Å3": {"Ba": 41.9, "Sb": 83.4, "P": 48.1}}, "ground_state": {"method": "r²SCAN+rVV10", "program": "our DFT code", "energy_above_hull_meV_per_atom": 111, "magnetic_order": "ferromagnetic", "kind_of_order_is_decided_in_this_method": false}, "notes_on_the_results": {"notes": ["The remaining notes are on the crystal's structure and ground state.", "The magnetic order is undecided, since a rougher run with opposed spins, which are slight within the atomic spheres, ended near or below parallel spins and wasn't followed up. DFT often gives a metal weak moments that the real one lacks, so this one's may not be real."]}, "run_times": {"this_property": ["Our DFT code, r²SCAN+rVV10 single point with Bader charges (13 atoms, 162 k-points, spin-polarised): 96 s on 16 vCPUs (AMD EPYC)."]}}